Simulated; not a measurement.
{"formula": "MgScRhO4", "space_group": "Imma", "property": "Seebeck coefficient against doping and temperature", "of": {"carriers": "electrons"}, "method": {"name": "Boltzmann equation at a constant relaxation time, on r²SCAN's bands with spin–orbit coupling", "program": "The DFT code and BoltzTraP2 26.3.1", "known_error": "In our only tests with gaps over 1 eV in r²SCAN, on three oxides and TiCoSb, whose gaps reach 2.2 eV, it fell short of all 14 measured coefficients, typically by a third."}, "notes": ["BoltzTraP2 interpolated the bands from 143 k-points that symmetry leaves distinct, and misses further points near the edges by about 1 meV.", "Each mass is that of one parabolic band with as many electrons and the same conductivity or Seebeck coefficient.", "The values without an axis are for grains of all orientations side by side.", "While one sign of carrier conducts, the coefficient depends on how the relaxation time changes with energy, and not on its length. The second set of values has scattering in proportion to the density of states, which in doped crystals missed measurements by more, nearly always falling short, and sometimes had the wrong sign.", "Doping only moves the Fermi level in the static crystal's bands, which is crude at 10²¹ per cm³. Phonon drag and polarons are left out, and whether the crystal can be so doped or so heated isn't calculated.", "The remaining notes are on the crystal's structure and ground state.", "In our tests on compounds of Rh, Ir, Pd, Pt or Au with oxygen or a halogen, the gap in r²SCAN was typically 30 to 50% narrower than HSE06's, which may itself be too wide."], "caution": "Some of these results are doubtful; see the notes after them.", "structure": {"cell": {"a": 6.171, "b": 6.168, "c": 8.376}, "sites": [["Mg", "4e", 0, 0.25, 0.6334], ["Sc", "4c", 0.25, 0.25, 0.25], ["Rh", "4a", 0, 0, 0], ["O", "8h", 0, 0.0215, 0.2471], ["O", "8i", 0.2249, 0.25, 0.9969]], "relaxed_in": "r²SCAN", "starting_structure": "a calculated one from the Alexandria database"}, "values": {"net_doping_per_cm3": [1e+18, 1e+19, 1e+20, 1e+21], "seebeck_coefficient_microvolt_per_K": {"300 K": [-449, -257, -112, -66], "600 K": [-595, -400, -231, -117], "900 K": [-692, -496, -309, -153]}, "seebeck_coefficient_with_scattering_by_density_of_states_microvolt_per_K": {"300 K": [-391, -201, -44, -21], "600 K": [-485, -289, -108, -25], "900 K": [-558, -361, -173, -45]}, "seebeck_coefficient_by_axis_microvolt_per_K": {"a": {"300 K": [-447, -255, -108, -65], "600 K": [-588, -394, -225, -115], "900 K": [-686, -490, -304, -152]}, "b": {"300 K": [-450, -257, -116, -70], "600 K": [-605, -410, -242, -122], "900 K": [-703, -507, -320, -160]}, "c": {"300 K": [-450, -258, -112, -64], "600 K": [-593, -398, -227, -113], "900 K": [-687, -490, -303, -147]}}, "conductivity_over_relaxation_time_1e18_per_ohm_m_s": {"300 K": [0.04, 0.39, 3.7, 30], "600 K": [0.036, 0.35, 3.4, 28], "900 K": [0.03, 0.3, 3.0, 25]}, "conductivity_over_relaxation_time_by_axis_1e18_per_ohm_m_s": {"a": {"300 K": [0.04, 0.4, 3.7, 28], "600 K": [0.035, 0.34, 3.2, 26], "900 K": [0.029, 0.29, 2.8, 23]}, "b": {"300 K": [0.036, 0.36, 3.4, 32], "600 K": [0.033, 0.33, 3.2, 29], "900 K": [0.03, 0.3, 3.0, 27]}, "c": {"300 K": [0.043, 0.43, 4.1, 32], "600 K": [0.039, 0.39, 3.7, 29], "900 K": [0.033, 0.32, 3.1, 26]}}, "undoped_seebeck_coefficient_microvolt_per_K": {"900 K": -468}, "undoped_seebeck_coefficient_with_scattering_by_density_of_states_microvolt_per_K": {"900 K": -671}, "undoped_seebeck_coefficient_by_axis_microvolt_per_K": {"a": {"900 K": -607}, "b": {"900 K": -358}, "c": {"900 K": -466}}, "undoped_conductivity_over_relaxation_time_1e18_per_ohm_m_s": {"900 K": 0.0014}, "undoped_conductivity_over_relaxation_time_by_axis_1e18_per_ohm_m_s": {"a": {"900 K": 0.0012}, "b": {"900 K": 0.0015}, "c": {"900 K": 0.0014}}, "undoped_carriers_of_each_sign_per_cm3": {"900 K": 3.3e+16}, "fermi_level_above_the_conduction_band_bottom_eV": {"300 K": [-0.07, 0.0, 0.1, 0.27], "600 K": [-0.2, -0.08, 0.06, 0.25], "900 K": [-0.38, -0.2, -0.02, 0.21]}, "conductivity_mass_in_electron_masses": {"300 K": [0.71, 0.71, 0.76, 0.93], "600 K": [0.79, 0.8, 0.83, 1.0], "900 K": [0.93, 0.93, 0.96, 1.1]}, "seebeck_mass_in_electron_masses": {"300 K": [0.71, 0.72, 0.89, 2.3], "600 K": [1.1, 1.1, 1.3, 2.2], "900 K": [1.6, 1.6, 1.7, 2.1]}, "highest_power_factor_over_relaxation_time_1e10_W_per_m_K2_s": {"300 K": 14, "600 K": 38, "900 K": 59}, "doping_at_that_power_factor_per_cm3": {"300 K": 7e+20, "600 K": 1e+21, "900 K": 1e+21}, "seebeck_coefficient_at_that_power_factor_microvolt_per_K": {"300 K": -77, "600 K": -119, "900 K": -153}, "with_a_coefficient_of_at_least_100_microvolt_per_K": {"highest_power_factor_over_relaxation_time_1e10_W_per_m_K2_s": {"300 K": 9.7}, "doping_at_that_power_factor_per_cm3": {"300 K": 3e+20}, "seebeck_coefficient_at_that_power_factor_microvolt_per_K": {"300 K": -100}}, "gap_of_these_bands_eV": 1.39}, "ground_state": {"method": "r²SCAN", "program": "dft", "energy_above_hull_meV_per_atom": 9, "magnetic_order": "none"}, "notes_on_the_results": {"notes": ["The bands have a gap of 1.39 eV, against a gap of 1.38 eV without spin–orbit coupling.", "Within 0.3 eV of their bottom, the conduction bands have minima at the zone-boundary point k = (0, 0, 1) (one valley) and at the zone-boundary point k = (0.5, 0.5, 0) (2 valleys, shared by 2 bands, 0.17 eV higher). Here k is in the reciprocal axes of the conventional cell. Valleys with a barrier of under 15 meV between them count as one.", "The undoped values hang on the gap, and the coefficient above all on the assumption that electrons and holes have the same relaxation time. At 900 K they hold only for a perfect crystal, since a real one's defects can outnumber so few carriers. At 300 and 600 K the gap is too wide for the sums to give them.", "The highest power factor is sought among the dopings of 10¹⁷ to 10²¹ per cm³ that give the coefficient the carriers' own sign, and leave the Fermi level within 0.5 eV of the gap. At 900 K it is still rising at one of those limits. At 300 K its coefficient is under 100 μV/K in size, so the carriers' own conduction of heat would leave a poor thermoelectric."]}, "run_times": {"this_property": ["r²SCAN+SOC single point with band energies, 3 runs (14 atoms, 4×4×4 k-mesh): from 11 s (bands at 27 k-points) to 19 s (bands at 94 k-points) on 16 vCPUs (AMD EPYC), summing to 42 s.", "BoltzTraP2, band interpolation and Boltzmann transport (14 atoms, 10 bands, 143 irreducible k-points): 10 s on 4 vCPUs (AMD EPYC).", "BoltzTraP2, band interpolation and search for valleys (14 atoms, 10 bands, 143 irreducible k-points): 4 s on 4 vCPUs (AMD EPYC).", "Together these used 12 vCPU-minutes."]}}